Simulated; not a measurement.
{"what": "The least recoil energy that knocks MoO₄ off a surface, as in sputtering and in the ion step of plasma atomic layer etching", "surface": "a monolayer of MoS₂, then modified (S replaced by 2 O: 12 in the cell, or 8.6 per nm²)", "kick": "It's given to the group MoO₄, led by its Mo, with ligands that it shared with its neighbours, along the outward normal. All its atoms get the same velocity, whereas a real collision usually hits one. Of a recoil of the Mo alone, only 60% would be the motion of the group as a whole, so its threshold could be quite different.", "series": "Other records change the material, its ending, the modifier, its coverage, the kicked atoms or the angle.", "method": "Born–Oppenheimer molecular dynamics in plane-wave PAW DFT, with r²SCAN in VASP, a cutoff of 400 eV and no dipole correction. It has Γ alone, Gaussian smearing of 0.08 eV, whose free energy it follows, and the PAW files Mo, O and S.", "search": "The kicked atoms are given one common velocity, and the rest start still, at 0 K. Velocity Verlet moves them on VASP's forces, with no thermostat and a time step that keeps each move under about 0.1 Å. As bonds stretch, the electrons are solved again from spin-polarised starts, and a lower state is taken. A trial near the threshold then goes back to about where that state became the lower. The energy that it still gains is added to the outward motion of the kicked atoms and their ligands. A trial ends once the leading atom has turned back, or has come clear, with whatever it carries, by 2.5 Å more than the covalent radii's sum and at least 4 Å, or by 0.8 Å less once it's over the whole slab and pulled by under 0.2 eV/Å. One that does neither in 1.6 ps or 700 steps, or that nears the slab's next image, counts as not leaving. One that is clear counts as leaving if it has energy to spare. That is its kinetic energy along the normal, less the binding that remains and the numerical drift of the total energy, of which a hot molecule, or one with atoms that weren't kicked, is charged only its rise's share. The binding comes from the slab and the fragment calculated apart, each neutral and as it stands. Kicks are tried until one that takes it off and one that doesn't lie within 6%. That assumes that a stronger kick never does less, which can fail where the atom runs into others or can take them with it.", "limits": "This is one site and one direction, and counts only the first flight. What leaves is taken to be neutral, and the electrons stay in their lowest state that was found. Their total spin is free to change, which a real flight may be too quick for, and would then cost more. There are no vibrations, which would spread the threshold, and no spin–orbit coupling, which would lower it for a heavy open-shell atom. It isn't the ion energy at which sputtering begins, since an ion passes on only part of its energy, and that has to be turned outwards.", "check_against_measurements": "Three thresholds in r²SCAN were checked against electron-beam damage. A threshold's largest part is the energy to free an atom, which was checked by 24 elements' cohesive energies, without zero-point or spin–orbit terms. In r²SCAN those are a mean of 0.36 eV (6%) off, and the differences between elements 0.51 eV (25%), of which 94% have the right sign. The three thresholds meet the marks that were set beforehand, and those differences miss theirs, of 20%. Neither check has a surface of this sort, so it's unchecked.", "slab": "Mo₁₆O₂₄S₂₀, over 140 Å². The sheet has the bulk crystal's lattice, and hangs free. The modified layer is the lowest, in r²SCAN+rVV10 in our DFT code, of those that learned potentials proposed after 24,280 trial structures. A plasma leaves a layer that is less ordered, and often thicker. Its lattice is r²SCAN+rVV10's, from our DFT code. Its free atoms were relaxed in r²SCAN in VASP, to a largest force of 0.04 eV/Å.", "threshold_in_r²SCAN": {"no_threshold": "The search was stopped unfinished, for want of computing time. A kick of 17.96 eV took the Mo off, as MoO₃. The threshold may be much lower."}, "the_kicked_atoms": {"about": "In r²SCAN, before the kick. Bonds are judged by distance, up to 1.25 times the covalent radii's sum, but none is counted between a compound's cations, and only one for an H on a non-metal. Bader's charges scatter by about 0.1 e between like atoms.", "kicked_mass_Da": 159.9, "depth_of_the_Mo_under_the_highest_atom_Å": 3.44, "bonds_to_the_rest_Å": {"Mo–S": [2.43, 2.51, 2.57], "O–Mo": [1.97, 1.97, 2.02, 2.03, 2.14, 2.23], "O–S": [1.5]}, "bonds_within_the_group_Å": {"Mo–O": [2.04, 2.12, 2.13, 2.14]}, "in_the_way": "Going straight, a kicked O would pass 1.00 Å from O 34. They're 2.82 Å apart at rest, and their covalent radii sum to 1.32. So it probably has to squeeze past, and the threshold may not be a measure of its bonds alone.", "Bader_charges_e": {"the_kicked_Mo": 1.66, "the_whole_group": -2.27, "mean_of_the_atoms_that_hold_it": {"Mo": 1.69, "S": 0.57}}, "the_slab's_gap_on_these_k_points_eV": 0.8}, "frozen_removal_energy": {"about": "The energy to take the kicked atoms far away with every atom frozen, theirs and the slab's, as single points on the r²SCAN structure. The slab and the free atoms are each neutral, and each the lowest that a few starting spins led to. The other methods start from r²SCAN's electronic states, and only rVV10 has long-range dispersion. Nothing relaxes, so it's more than a desorption energy.", "eV": {"r²SCAN": 19.09, "r²SCAN+rVV10": 19.83, "PBEsol": 19.76, "RPBE": 15.55, "HSE06": 18.96}, "the_methods": "agree that it costs energy", "spread_eV": 4.28, "spread_%_of_r²SCAN's": 22.4, "moments_in_r²SCAN_μB": {"free MoO₄": 0, "the slab that is left": 2.08}}, "trials_in_r²SCAN": [{"kick_eV": 17.96, "outcome": "MoO₃ leaves", "kicked_atoms_that_the_Mo_left_behind": ["O", "O"], "after_fs": 458, "steps_calculated": 212, "highest_rise_of_the_group's_centre_Å": 8.76, "drift_of_the_total_energy_%_of_the_kick": -1.8}, {"kick_eV": 22.39, "outcome": "MoO₄S leaves", "kicked_atoms_that_the_Mo_left_behind": ["O", "O", "O"], "after_fs": 285, "steps_calculated": 122, "highest_rise_of_the_group's_centre_Å": 6.96, "kinetic_energy_along_the_normal_eV": 2.17, "binding_that_remains_eV": 0.3, "spare_eV": 1.9, "gained_by_changes_of_spin_state_eV": 0.02, "drift_of_the_total_energy_%_of_the_kick": -0.3}, {"kick_eV": 23.62, "outcome": "MoO₄S leaves", "kicked_atoms_that_the_Mo_left_behind": ["O", "O", "O", "O"], "after_fs": 320, "steps_calculated": 136, "highest_rise_of_the_group's_centre_Å": 8.27, "kinetic_energy_along_the_normal_eV": 2.0, "binding_that_remains_eV": 0.03, "spare_eV": 1.87, "gained_by_changes_of_spin_state_eV": 0.07, "drift_of_the_total_energy_%_of_the_kick": 0.6}, {"kick_eV": 27.03, "outcome": "MoO leaves", "kicked_atoms_that_the_Mo_left_behind": ["O", "O", "O"], "after_fs": 198, "steps_calculated": 106, "highest_rise_of_the_group's_centre_Å": 7.28, "kinetic_energy_along_the_normal_eV": 5.59, "binding_that_remains_eV": 0.54, "spare_eV": 4.96, "gained_by_changes_of_spin_state_eV": 0.06, "drift_of_the_total_energy_%_of_the_kick": 0.4}], "tests_of_the_method": {"The frozen removal energy in r²SCAN on a shifted 2×2 mesh": {"eV": 19.19, "difference_eV": 0.09, "difference_%": 0.5}}, "structure": {"about": "In Å, with atoms counted from 0.", "cell": [[12.693, 0.0, 0.0], [-6.346, 10.992, 0.0], [0.0, 0.0, 19.3]], "symbols": ["S", "S", "S", "S", "S", "S", "S", "S", "S", "S", "S", "S", "S", "S", "S", "S", "Mo", "Mo", "O", "O", "O", "Mo", "Mo", "Mo", "Mo", "Mo", "Mo", "S", "S", "O", "O", "O", "O", "O", "O", "O", "O", "O", "S", "Mo", "Mo", "Mo", "Mo", "Mo", "Mo", "S", "O", "O", "O", "O", "O", "O", "O", "O", "Mo", "Mo", "O", "O", "O", "O"], "positions": [[1.522, 0.88, 1.935], [-0.145, 3.657, 2.063], [-1.631, 6.384, 2.021], [-3.201, 9.234, 2.207], [4.732, 0.845, 1.901], [3.128, 3.658, 1.769], [1.57, 6.398, 1.686], [0.045, 9.186, 1.839], [7.946, 0.908, 1.991], [6.392, 3.676, 1.821], [4.842, 6.468, 1.81], [3.206, 9.172, 1.978], [11.066, 0.737, 2.282], [9.514, 3.688, 2.285], [7.934, 6.422, 2.209], [6.297, 9.201, 2.292], [3.13, 1.879, 3.4], [1.607, 4.645, 3.364], [1.682, 1.247, 4.67], [4.515, 6.241, 4.519], [0.735, 4.926, 7.033], [-4.813, 10.378, 3.847], [0.104, 7.341, 3.367], [-1.448, 10.005, 3.549], [3.108, 7.196, 3.328], [6.148, 7.147, 3.731], [4.63, 9.687, 3.946], [-3.196, 9.261, 6.469], [-1.65, 11.938, 5.021], [-2.344, 8.883, 5.072], [2.966, 8.719, 4.637], [8.002, 8.284, 4.23], [0.158, 9.08, 4.568], [-4.19, 10.209, 5.87], [-3.731, 8.01, 6.865], [-2.26, 9.934, 7.291], [5.666, 8.557, 5.048], [-0.346, -0.027, 4.686], [3.183, 3.746, 4.937], [0.105, 1.775, 3.62], [-1.421, 4.68, 3.91], [6.221, 1.858, 3.423], [4.702, 4.564, 3.312], [9.137, 1.884, 3.881], [7.645, 4.507, 3.714], [-0.159, 3.975, 6.492], [0.322, 3.808, 4.77], [6.069, 3.59, 4.548], [11.028, 2.599, 4.286], [9.547, 0.008, 4.446], [-1.488, 4.513, 6.08], [-0.175, 2.638, 6.951], [8.701, 3.293, 5.001], [9.448, 5.517, 4.297], [-2.978, 7.398, 3.813], [1.573, 9.995, 3.566], [1.161, 11.933, 4.65], [7.119, 5.965, 4.933], [-1.191, 6.593, 4.675], [1.59, 6.386, 4.444]], "held_atoms": [], "kicked_atoms": [21, 31, 18, 33, 37], "direction_of_the_kick": [0, 0, 1], "moves_of_over_0.2_Å_by_the_end_of_the_trial_at_17.96_eV": {"S 0": [-0.33, -0.22, 1.35], "S 1": [-0.16, -0.4, 0.79], "S 2": [-0.11, 0.05, 0.73], "S 3": [0.05, -0.26, 0.44], "S 4": [-0.18, 0.0, 0.83], "S 5": [-0.19, 0.01, 0.72], "S 6": [-0.08, 0.08, 0.72], "S 7": [-0.12, 0.02, 0.79], "S 8": [-0.27, 0.19, 0.88], "S 9": [-0.32, 0.03, 0.81], "S 10": [-0.23, 0.19, 0.85], "S 11": [-0.17, 0.19, 0.87], "S 12": [-0.28, 0.1, 1.02], "S 13": [-0.22, -0.01, 0.68], "S 14": [-0.37, 0.08, 0.91], "S 15": [-0.08, -0.07, 1.2], "Mo 16": [-0.16, 0.01, 0.78], "Mo 17": [-0.17, -0.03, 0.76], "O 18": [1.32, -2.98, 9.7], "O 19": [-0.24, -0.01, 0.85], "O 20": [0.5, -0.55, 0.8], "Mo 21": [0.99, -0.24, 9.02], "Mo 22": [-0.04, -0.02, 0.85], "Mo 23": [-0.16, 0.05, 0.85], "Mo 24": [-0.17, 0.06, 0.86], "Mo 25": [-0.28, 0.0, 0.95], "Mo 26": [-0.28, 0.09, 0.96], "S 27": [4.0, -0.44, 3.85], "S 28": [-0.31, 0.04, 0.88], "O 29": [3.26, -0.43, 3.89], "O 30": [-0.29, 0.11, 0.82], "O 31": [1.84, 0.44, 1.33], "O 32": [-0.17, 0.01, 0.84], "O 33": [-0.05, 1.62, 6.28], "O 34": [4.95, -0.21, 4.56], "O 35": [-0.17, 0.9, 4.88], "O 36": [-0.34, 0.06, 1.02], "O 37": [-0.22, 0.24, 0.83], "S 38": [-0.21, -0.04, 0.68], "Mo 39": [-0.26, 0.1, 1.15], "Mo 40": [-0.18, 0.05, 0.52], "Mo 41": [-0.28, 0.14, 0.87], "Mo 42": [-0.26, 0.07, 0.72], "Mo 43": [-0.26, 0.16, 0.87], "Mo 44": [-0.21, 0.03, 0.81], "S 45": [0.46, -0.56, 0.88], "O 46": [-0.3, 0.29, 0.77], "O 47": [-0.29, 0.16, 0.8], "O 48": [-0.28, 0.21, 0.98], "O 49": [-0.25, 0.16, 1.0], "O 50": [0.43, -1.05, 1.69], "O 51": [0.97, -0.51, -0.05], "O 52": [-0.28, 0.17, 0.88], "O 53": [-0.15, 0.06, 0.71], "Mo 54": [0.06, 0.0, 0.5], "Mo 55": [-0.24, 0.09, 0.81], "O 56": [-0.28, 0.17, 0.88], "O 57": [-0.17, 0.12, 0.91], "O 58": [-0.08, -0.16, 0.74], "O 59": [-0.09, -0.05, 0.83]}}, "run_times": ["r²SCAN relaxation in VASP (60 atoms): 1,520 s on 16 vCPUs (AMD EPYC).", "single point in VASP (r²SCAN), 8 runs (54 to 60 atoms): 104 to 1,248 s each on 16 vCPUs (AMD EPYC, Intel Xeon).", "single points of a free atom or molecule in VASP, in several spin states (r²SCAN), 5 runs (2 to 6 atoms): 229 to 1,141 s each on 16 vCPUs (AMD EPYC, Intel Xeon).", "a leg of a r²SCAN trajectory in VASP, 26 runs (60 atoms): 753 to 5,368 s each on 16 vCPUs (AMD EPYC, Intel Xeon).", "single points in VASP (r²SCAN, r²SCAN+rVV10, PBEsol, RPBE), 2 runs (55 to 60 atoms): 237 to 446 s each on 16 vCPUs (AMD EPYC).", "single points of a free atom or molecule in VASP, in several spin states (r²SCAN, r²SCAN+rVV10, PBEsol, RPBE) (5 atoms): 1,466 s on 16 vCPUs (AMD EPYC).", "r²SCAN single point in VASP, with Bader's charges by critic2 (60 atoms): 157 s on 16 vCPUs (AMD EPYC).", "single points in VASP (r²SCAN, HSE06), 2 runs (55 to 60 atoms): 492 to 1,214 s each on 16 vCPUs (AMD EPYC).", "single points of a free atom or molecule in VASP, in several spin states (r²SCAN, HSE06) (5 atoms): 1,587 s on 16 vCPUs (AMD EPYC)."]}